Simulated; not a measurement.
{"formula": "C6H9ClN2", "space_group": "P-1", "property": "refractive index and optical absorption", "method": {"name": "r²SCAN+rVV10 by independent particles, moved to HSE06's gap, without excitons, local fields, phonons or spin–orbit coupling", "program": "dft", "known_error": "In our tests on three crystals of molecules or rare-gas atoms the refractive index was 6 to 9% too high, partly because their relaxed cells are denser than the measured ones."}, "notes": ["Local fields, which are strong in a molecule or a molecular ion, would lower the index most along its bonds, and can halve the birefringence.", "The onsets rest on HSE06's gap, which is too narrow in such crystals, and leave out excitons, which lower a real edge and so take back much of that error, or reverse it. In our two tests, that gap lay 0.3 and 0.4 eV above the measured edge of absorption.", "The remaining notes are on the crystal's structure and ground state.", "In a crystal of molecules, the gap in r²SCAN+rVV10 was typically 35 to 45% narrower than by G₀W₀ in our tests."], "values": {"refractive_index_at_long_wavelengths": 1.7, "electronic_permittivity": 2.89, "refractive_index_at_589_nm": 1.73, "refractive_index_at_589_nm_by_polarisation": {"at 37° from c": 1.59, "at 35° from a": 1.75, "at 30° from b": 1.83}, "birefringence_at_long_wavelengths": 0.215, "birefringence_at_589_nm": 0.24, "abbe_number": 33, "onset_of_direct_absorption_at_1_per_μm_eV": 5.05, "onset_above_band_gap_eV": 0.2, "onset_of_direct_absorption_at_10_per_μm_eV": 5.15, "direct_absorption_at_589_nm_per_μm": 0, "efficiency_of_an_ideal_solar_cell_0.5_μm_thick_by_direct_absorption_percent": 0.0}, "structure": {"cell": {"a": 6.38, "b": 7.262, "c": 7.541, "alpha": 86.95, "beta": 76.76, "gamma": 82.26}, "sites": [["C", "2i", 0.055, 0.2189, 0.4233], ["C", "2i", 0.1659, 0.3757, 0.3279], ["C", "2i", 0.1426, 0.7742, 0.0449], ["C", "2i", 0.3755, 0.4188, 0.3226], ["C", "2i", 0.3973, 0.5764, 0.2108], ["C", "2i", 0.4192, 0.315, 0.8452], ["H", "2i", 0.1272, 0.1656, 0.5364], ["H", "2i", 0.019, 0.8718, 0.1291], ["H", "2i", 0.076, 0.7227, 0.9388], ["H", "2i", 0.0713, 0.1035, 0.3318], ["H", "2i", 0.1177, 0.7367, 0.525], ["H", "2i", 0.2727, 0.3884, 0.8108], ["H", "2i", 0.2824, 0.8445, 0.9829], ["H", "2i", 0.3875, 0.2747, 0.9891], ["H", "2i", 0.4953, 0.3464, 0.3905], ["N", "2i", 0.0652, 0.4987, 0.2268], ["N", "2i", 0.2079, 0.6182, 0.1559], ["Cl", "2i", 0.4726, 0.0941, 0.7246]], "relaxed_in": "r²SCAN+rVV10", "starting_structure": "a measured one from the Crystallography Open Database"}, "ground_state": {"method": "r²SCAN+rVV10", "program": "dft", "energy_above_hull_meV_per_atom": 248, "magnetic_order": "none"}, "notes_on_the_results": {"notes": ["Every transition is moved up by 0.91 eV, which makes the least direct gap 5.05 eV, as in HSE06. The band gap in HSE06 is 4.84 eV, and without phonons nothing is absorbed between the two.", "The transition across r²SCAN+rVV10's least direct gap, at Γ, is allowed: its Kane energy 2|p|²/m is 1.07 eV, as a mean over polarisations.", "Some polarisation reaches 1 per μm at 5.05 eV, and at 5.20 eV all of them do, a spread of 0.16 eV. The first polarisation lies at 9° from a and the last at 46° from c, 90° apart.", "Up to 12 eV, the mean ε₂, smoothed by 0.1 eV, has peaks of 3.0 at 5.6 eV, 1.9 at 7.2 eV, 1.5 at 8.2 eV and 2.3 at 10.2 eV.", "The remaining notes are on the crystal's structure and ground state.", "Its volume ends 9% smaller than in the measured structure from which it began. The calculation leaves out thermal and zero-point expansion.", "Another structure of this formula, a measured one (COD 7101075) in space group P2_12_12_1, made of separate Cl and C₆H₉N₂ groups, lies 115 meV per atom below the crystal."]}, "run_times": {"this_property": ["HSE06 single point with band energies (36 atoms, 3×3×3 k-mesh, bands at 7 k-points): 26 s on 16 vCPUs (AMD EPYC).", "r²SCAN+rVV10 single point with independent-particle optics (36 atoms, 60 k-points, 135 bands, k·p interpolation between the k-points): 30 s on 16 vCPUs (AMD EPYC).", "r²SCAN+rVV10 single point with independent-particle optics (36 atoms, 60 k-points, 1 k-point for the optics, 54 empty bands): 19 s on 16 vCPUs (AMD EPYC).", "Together these used 20 vCPU-minutes."]}}